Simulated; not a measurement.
{"formula": "MgAg2Ga3", "space_group": "Cmmm", "property": "optical response and colour of a metal", "method": {"name": "r²SCAN", "program": "dft", "known_error": "In our tests on 21 metals, its reflectance near 633 nm missed the measured one by 4 percentage points in the median, but by 19 to 28 in copper, TiN and AuAl₂, and in an earlier test by 38 in VN."}, "notes": ["The spectrum is that of independent particles, without local fields or spin–orbit coupling. The free electrons' damping isn't calculated, but taken as 0.1 eV. The transitions between bands are smeared by 0.1 eV, and their lifetimes, which would smooth peaks and dips, are left out.", "A reflectance is a flat surface's at normal incidence, and the colour is that of its mirror reflection in daylight. They and ε are means over polarisations. The film is free-standing and has that mean ε, and the sunlight is AM1.5G. The sphere is far smaller than the wavelength, and a value for a range is a mean over photon energy.", "r²SCAN puts the filled d bands of Ag too high, so any transitions from them begin too low, in a true metal by some tenths of an eV.", "The lowest plasmon is taken as the first energy at which ε₁ rises through zero with an ε₂ under 2, or under 5 if that zero is sharp. The strongest peak of energy loss can lie far higher. Over 8 eV ε₁ often grazes zero, so the plasmon can be many eV wide, and another zero could have counted. Its energy hasn't been tested against measurement."], "structure": {"cell": {"a": 5.104, "b": 8.97, "c": 4.639}, "sites": [["Mg", "2a", 0, 0, 0], ["Ag", "4i", 0, 0.3346, 0], ["Ga", "2c", 0.5, 0, 0.5], ["Ga", "4j", 0, 0.1763, 0.5]], "relaxed_in": "r²SCAN", "starting_structure": "a calculated one from the Alexandria database"}, "values": {"unscreened_plasma_energy_of_free_electrons_eV": 8.07, "least_unscreened_plasma_energy_over_polarisations_eV": 7.68, "polarisation_of_plasmon_and_onset": "along a", "lowest_plasmon_eV": 11.88, "interband_onset_eV": null, "reflectance_percent": {"450 nm": 77, "550 nm": 84, "633 nm": 86, "650 nm": 87}, "permittivity_at_633_nm": {"ε1": -33, "ε2": 16}, "interband_ε2": {"0.5 eV": 142, "0.75 eV": 106, "1 eV": 51, "1.25 eV": 39, "1.5 eV": 33, "2 eV": 14, "3 eV": 8.6, "5 eV": 2.8}, "plasmonic_quality_−ε1/ε2_at_633_nm": 2.1, "colour_CIELAB": {"L*": 93, "a*": 1, "b*": 5, "C*": 5}, "sunlight_absorbed_by_an_opaque_piece_percent": 15, "daylight_through_a_10_nm_film_percent": 20, "width_of_hyperbolic_range_eV": 0.0, "absorption_of_a_small_sphere_in_water_um2_per_um3": {"400 to 700 nm": 8.4, "700 to 1350 nm": 1.5}, "mean_interband_ε2_from_800_to_2500_nm": 69}, "ground_state": {"method": "r²SCAN", "program": "dft", "energy_above_hull_meV_per_atom": 109, "magnetic_order": "none"}, "notes_on_the_results": {"notes": ["The free electrons' plasma energy is 8.07 eV (8.7 along a, 7.8 along b and 7.7 along c). The plasmon is given for light polarised along a, where the crystal conducts best. With the transitions between bands, the lowest plasmon lies at 11.88 eV, where that polarisation's ε₁ rises through zero and ε₂, with the free electrons' part, is 0.74.", "For light polarised along a, the ε₂ of the transitions between bands is already over 1 at 0.3 eV, the lowest energy that is looked at, so no onset is given. A clear window, in which it stays under 1 just above the plasmon, is looked for only where the plasmon lies under 5 eV.", "At 633 nm, depending on the polarisation, it reflects 90% along a, 90% along b and 80% along c, a contrast of 10 points.", "The absorption of a small sphere of it in water has no strong, clear peak between 0.5 and 5 eV, but rises to 185 μm² per μm³ by 5 eV. The sphere's plasmon needs ε₁ near −3.5 and a small ε₂."]}, "run_times": {"this_property": ["r²SCAN single point with independent-particle optics (6 atoms, 640 k-points, 320-point k-mesh for the optics, 78 bands, k·p interpolation between the k-points): 83 s on 4 vCPUs (AMD EPYC)."]}}